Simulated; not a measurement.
{"formula": "CuPS3", "space_group": "C2/m", "property": "orbital make-up of the electronic states", "method": {"name": "r²SCAN+rVV10, with Löwdin's projections of the states", "program": "our DFT code", "known_error": "In our tests on 61 crystals, our DFT code and VASP agreed within 0.05 eV on a centre and 1 point on a share nine times in ten, but another choice of orbitals often changes a share by 10 to 60% of itself, and typically moves a centre by 0.1 eV, or by 0.3 for an early metal's d and 0.7 for a metal's p."}, "notes": ["Our DFT code projects the states on free atoms' orbitals, made orthogonal by Löwdin's method, and our own script averages over energy, so counts and shares are approximate.", "A shell's centre is the mean energy of the middle 80% of its filled states, over all its element's atoms, and its marks are the means around their 10% and 90% points. Its count includes its share of the bonds, so a formally empty shell has one too.", "Energies are from the Fermi level, and states are counted down to −12 eV, or −17 for P 3p and S 3p. A shell may have gaps between its marks, so its centre is a mean and needn't be a level. Weight in a distant band can pull a mark far out, and the centre too.", "Densities of states are of both spins, and are converged to about 5%, except beside narrow peaks and in dips. Those at the Fermi level are averaged over about 0.1 eV, so beside a steep edge they take in its tail.", "The rest of the states lies in shells that aren't named, such as most elements' outer s, or in no orbital, as between the atoms. Most metals' empty p shells aren't projected on, so their neighbours' counts and shares take in part of that weight.", "The remaining notes are on the crystal's structure and ground state.", "r²SCAN+rVV10 can give a metal moments that are too large, or that the real one lacks, and can choose the wrong order."], "caution": "The crystal's structure or ground state is in some doubt; see the notes after the results.", "values": {"filled_shells": {"Cu 3d": {"electrons_per_atom": 9.5, "centre_eV": -2.62, "lower_mark_eV": -3.9, "upper_mark_eV": -1.1}, "P 3p": {"electrons_per_atom": 3.0, "centre_eV": null, "lower_mark_eV": null, "upper_mark_eV": -2.6}, "S 3p": {"electrons_per_atom": 4.5, "centre_eV": -3.39, "lower_mark_eV": -6.8, "upper_mark_eV": -0.8}}, "states_at_the_fermi_level_per_eV_per_atom": 0.34, "mean_states_per_eV_per_atom_in_ranges_from_the_fermi_level": {"−1.5 to 0 eV": 0.54, "−0.3 to 0 eV": 0.63, "0 to 0.3 eV": 0.36, "0 to 1.5 eV": 0.13}, "shares_at_the_fermi_level_percent": {"S 3p": 61, "Cu 3d": 33, "P 3p": 2, "the rest": 4}, "states_at_the_fermi_level_per_eV_per_atom_of_its_element": {"Cu 3d": 0.58, "P 3p": 0.027, "S 3p": 0.35}}, "structure": {"cell": {"a": 5.846, "b": 10.134, "c": 6.664, "beta": 106.95}, "sites": [["Cu", "4g", 0, 0.167, 0], ["P", "4i", 0.4421, 0, 0.8283], ["S", "4i", 0.2443, 0, 0.244], ["S", "8j", 0.2503, 0.3314, 0.2443]], "relaxed_in": "r²SCAN+rVV10", "starting_structure": "a calculated one from the Open Quantum Materials Database"}, "ground_state": {"method": "r²SCAN+rVV10", "program": "our DFT code", "energy_above_hull_meV_per_atom": 58, "magnetic_order": "ferromagnetic", "kind_of_order_is_decided_in_this_method": false}, "notes_on_the_results": {"notes": ["Part of P 3p lies far down, among the s bands, which pull its lower mark down to −14.0 eV, and can pull its centre too, which comes out at −7.77 eV, so neither is given as a value.", "Within 1.5 eV of the Fermi level the density of states, per eV and atom and averaged over about 0.1 eV, is highest (0.85) at −0.25 eV. It stays above half of that from −0.62 to −0.08 eV. Within 1.5 eV of the Fermi level it is lowest (0.000) at the upper end of that range.", "The remaining notes are on the crystal's structure and ground state.", "The crystal lies 58 meV per atom above another structure of this formula, one from the Materials Project in space group P4_2/mnm.", "The magnetic order is undecided, since the lowest states are too close to rank with confidence."]}, "run_times": {"this_property": ["Our DFT code, r²SCAN+rVV10 single point with density of states (10 atoms, 294 k-points, 2,156-point k-mesh for the density of states, spin-polarised): 2.1 min on 16 vCPUs (Intel Xeon)."]}}